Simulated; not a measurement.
{"series": "Sharp joins with Ca-terminated CaSi(010)", "what_changes": "the other conductor, and with it the match of the lattices", "about": "These values are gathered from the members' own records, and the series may have further members that aren't given here. A pair of members is compared in the methods that have both. The methods disagree on it if two put it in opposite orders, each by more than any stated margin, and it's otherwise too close to tell if one is within that margin. Signs are counted likewise. A percentage is null where the mean size is within the margin. Agreement between methods doesn't show that they're right.", "quantities": [{"quantity": "the specific resistance at 300 K, in fΩ m²", "methods_and_checks": ["Landauer transmission at zero bias between perfect leads, by plane-wave DFT, with every method on one structure. The value is 1/G − (1/G₁ + 1/G₂)/2, where G₁ and G₂ are the ballistic conductances of the two leads alone. This method missed its lab check. On sharp joins of 27 pairs of elemental metals, the main method differed from the resistances measured in cold, mostly sputtered multilayers by a factor of 1.8 on average, with 16 too high, and several off by over threefold. A magnet counted by a quarter of the sum of its two spins' resistances. Without the 4 pairs that mix most in those samples the mean factor was 1.6. Where two pairs' measurements differ by over 75%, it ordered them rightly 83% of the time. Through a layer of h-BN it was many orders of magnitude under the one measurement, whose transferred sheet may not have been in clean contact. We found no usable measurement for a conducting liner, a residue or a compound's join."], "members": [{"member": "Cu(111)", "note": "6:2 cells of Cu:CaSi, with their closest rows 0° apart and strains of up to 1.9%. In r²SCAN and LAK: a crystal has few channels. Other forms, in r²SCAN: 8.18 (0.01 J/m² higher).", "r²SCAN": 7.22, "PBEsol": 5.21, "LAK": 8.55}, {"member": "Mo(110)", "note": "15:6 cells of Mo:CaSi, with their closest rows 19° apart and strains of up to 0.5%. The given form has 8 atoms added to the upper CaSi's perfect face. That takes diffusion, so a real interface needn't reach it. The upper CaSi is Ca-terminated as cut and when bare, but here its first layer is 7 Si. In r²SCAN, PBEsol and LAK: a crystal's potential in the slab strays from its bulk's by over 0.15 eV somewhere, so the slab may be too short. In r²SCAN, PBEsol and LAK: a crystal has few channels. ", "r²SCAN": 16.9, "PBEsol": 11.7, "LAK": 22.7}, {"member": "Ru(0001)", "note": "6:2 cells of Ru:CaSi, with their closest rows 0° apart and strains of up to 2.0%. The first layers of the lower Ru and the upper CaSi interlock, with mean heights under 0.5 Å apart, so that interface has one mixed layer. In r²SCAN, PBEsol and LAK: a crystal's potential in the slab strays from its bulk's by over 0.15 eV somewhere, so the slab may be too short. In r²SCAN, PBEsol and LAK: a crystal has few channels. Other forms, in r²SCAN: 12.3 (0.03 J/m² higher).", "r²SCAN": 11.5, "PBEsol": 7.91, "LAK": 15.7}], "agreement": {"margin": 0.02, "all methods": {"on_each_member's_sign": {"agree": 3, "disagree": 0}, "on_each_pair's_order": {"agree": 3, "disagree": 0}}, "PBEsol against r²SCAN": {"on_each_member's_sign": {"agree": 3, "disagree": 0}, "on_each_pair's_order": {"agree": 3, "disagree": 0}, "mean_difference": -3.6, "mean_absolute_difference_as_percent_of_the_mean_size": 30.3, "mean_absolute_difference_in_changes_between_members_as_percent_of_their_mean_size": 33.0}, "LAK against r²SCAN": {"on_each_member's_sign": {"agree": 3, "disagree": 0}, "on_each_pair's_order": {"agree": 3, "disagree": 0}, "mean_difference": 3.78, "mean_absolute_difference_as_percent_of_the_mean_size": 31.8, "mean_absolute_difference_in_changes_between_members_as_percent_of_their_mean_size": 46.2}}}, {"quantity": "the work of adhesion (the least, where several interfaces were parted), in J/m²", "methods_and_checks": ["Plane-wave DFT, at 0 K, with the other methods as single points. Works of adhesion missed our lab check, on 12 similar pairs, nearly all with Cu. Clean cells at 0 K differed from the measurements, most of which were made hot, by 99% of their size on average (10 too high)."], "members": [{"member": "Cu(111)", "note": "6:2 cells of Cu:CaSi, with their closest rows 0° apart and strains of up to 1.9%.", "r²SCAN": 1.4, "PBEsol": 1.48, "RPBE": 1.0}, {"member": "Mo(110)", "note": "15:6 cells of Mo:CaSi, with their closest rows 19° apart and strains of up to 0.5%. The given form has 8 atoms added to the upper CaSi's perfect face. That takes diffusion, so a real interface needn't reach it. The upper CaSi is Ca-terminated as cut and when bare, but here its first layer is 7 Si.", "r²SCAN": 1.93, "PBEsol": 2.08, "RPBE": 1.62}, {"member": "Ru(0001)", "note": "6:2 cells of Ru:CaSi, with their closest rows 0° apart and strains of up to 2.0%. The first layers of the lower Ru and the upper CaSi interlock, with mean heights under 0.5 Å apart, so that interface has one mixed layer.", "r²SCAN": 2.42, "PBEsol": 2.59, "RPBE": 1.97}], "agreement": {"margin": 0.05, "all methods": {"on_each_member's_sign": {"agree": 3, "disagree": 0}, "on_each_pair's_order": {"agree": 3, "disagree": 0}}, "PBEsol against r²SCAN": {"on_each_member's_sign": {"agree": 3, "disagree": 0}, "on_each_pair's_order": {"agree": 3, "disagree": 0}, "mean_difference": 0.133, "mean_absolute_difference_as_percent_of_the_mean_size": 7.0, "mean_absolute_difference_in_changes_between_members_as_percent_of_their_mean_size": 8.8}, "RPBE against r²SCAN": {"on_each_member's_sign": {"agree": 3, "disagree": 0}, "on_each_pair's_order": {"agree": 3, "disagree": 0}, "mean_difference": -0.387, "mean_absolute_difference_as_percent_of_the_mean_size": 20.2, "mean_absolute_difference_in_changes_between_members_as_percent_of_their_mean_size": 13.7}}}]}